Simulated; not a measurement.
{"formula": "Cd4OS3", "space_group": "Pmn2_1", "property": "point defect", "of": {"defect": "Cd on S's site", "site": ["S", "2a", 0, 0.1543, 0.6091]}, "method": {"name": "HSE06 supercell at one k-point, with the atoms held where r²SCAN left them after a search in PBEsol, and corrected for its size", "program": "VASP 6.6.1, with our DFT code for the band gap and the permittivities, and pydefect 0.10.1 for the correction"}, "notes": ["Only the nearest neighbours are listed, so longer bonds may be left out.", "The remaining notes are on the crystal's structure and ground state.", "The gap of an oxide of Zn, Cd, In or tetravalent Sn in r²SCAN is often half the real one."], "caution": "Some of these results are doubtful; see the notes after them.", "values": {"host_band_gap_eV": 1.77, "stable_charges": null, "transition_levels": [{"charges": "+2/+1", "above_valence_band_eV": null, "below_conduction_band_eV": null}, {"charges": "+1/0", "above_valence_band_eV": null, "below_conduction_band_eV": null}]}, "structure": {"cell": {"a": 8.03, "b": 6.96, "c": 6.507}, "sites": [["Cd", "2a", 0, 0.1262, 0], ["Cd", "2a", 0, 0.8214, 0.4485], ["Cd", "4b", 0.2285, 0.6793, 0.0023], ["O", "2a", 0, 0.8263, 0.1096], ["S", "2a", 0, 0.1543, 0.6091], ["S", "4b", 0.2465, 0.3294, 0.1117]], "relaxed_in": "r²SCAN", "starting_structure": "a calculated one from the Alexandria database"}, "ground_state": {"method": "r²SCAN", "program": "our DFT code", "energy_above_hull_meV_per_atom": 37, "magnetic_order": "none"}, "notes_on_the_results": {"notes": ["Charges from +2 to −4 were calculated, in a supercell of 48 atoms whose images lie 9.5 Å apart. There, at one mean-value k-point, away from Γ, VASP relaxed 23 defect structures with PBEsol, and then, with r²SCAN, the best at each charge that the defect held. A relaxation stops, often at its first step in the second functional, once it is predicted to gain under 4 meV more in the first or 8 meV in the second, and that gain is counted. One that runs out of steps may have up to 50 meV left. The size correction (after Kumagai and Oba) uses a static permittivity of 9.5 to 10.3 by axis. Of two sites it is on the one that is lowest at a charge of −4, by 0.03 eV in PBEsol. Its other charges were started only there, and on another site its levels may differ.", "VASP then ran HSE06 on three of the defect's structures and on the perfect cell, with the atoms held. Those are the states that were stable in r²SCAN or might become so, and the hybrid hasn't tested any other charge. The valence-band top is the perfect cell's highest level, moved by r²SCAN's step from its k-point to the true top, and the gap of 1.8 eV is HSE06's by our DFT code.", "As the Fermi level rises through the gap, the defect's charge seems to go from +2 to +1, then 0. (+2/+1) isn't settled: at a charge of +1, the search for a trapped electron found only one that has at most a quarter of its orbital on any one atom, and whose depth this method can't give. (+1/0) isn't settled: at a charge of +1, the search for a trapped electron found only one that has at most a quarter of its orbital on any one atom, and whose depth this method can't give. It isn't known whether the defect can turn negative.", "Counting from the valence-band top, the study from r²SCAN's energies, in the same gap, has (+2/+1) not settled; (+1/0) not settled. Not all of that study's levels are settled.", "At a charge of +2, it has 4 Cd at 3.06 to 3.12 Å, where S had 4 Cd at 2.56 Å.", "These further numbers aren't settled. By HSE06's own states, at +2, +1 and 0, (+2/+1) lies 0.05 eV inside the conduction band, and (+1/0) lies 0.26 eV inside the conduction band.", "The study in r²SCAN has these doubts, which the hybrid hasn't tested. A separate search, for the crystal's doping limits, found this defect lower, with a formation energy at the valence-band top of −2.57 eV at a charge of +4, though perhaps on another site. So a stable charge or a level may be missing or wrong here."], "on_the_method": {"known_error": "This sort of defect wasn't checked systematically, but donors' levels deeper than 0.1 eV were 0.3 eV from measured ones on average, and anion vacancies' 0.5 eV."}}, "run_times": {"this_property": ["Our DFT code, r²SCAN single point (16 atoms, 36 k-points): 18 s on 4 vCPUs (AMD EPYC).", "Our DFT code, HSE06 single point (16 atoms, 54 k-points): 3.5 min on 16 vCPUs (AMD EPYC).", "Our DFT code, r²SCAN single point with band energies (16 atoms, 54 k-points, bands at 4 k-points): 21 s on 4 vCPUs (AMD EPYC).", "Our DFT code, r²SCAN DFPT Γ-point phonons, permittivity and Born charges with their ground state (16 atoms, 72 k-points, 336-point k-mesh for the density and further k-points of its own for the field's response): 6.7 min on 16 vCPUs (AMD EPYC).", "pydefect, finite-size charge corrections, 31 runs: 1 to 4 s each on 4 vCPUs, summing to 76 s.", "Its runs, timed or not, include those on the perfect crystal, and the semilocal search for the defect's structures."]}}